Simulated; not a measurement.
{"formula": "Ge", "space_group": "Fd-3m", "property": "point defect", "of": {"defect": "Sn on Ge's site"}, "method": {"name": "HSE06 supercell at one k-point, with the atoms relaxed from where r²SCAN left them after a search in PBEsol, and corrected for its size, with r²SCAN's changes of energy in a larger supercell of 128 atoms", "program": "VASP 6.6.1, with our DFT code for the band gap and the permittivities, and pydefect 0.10.1 for the correction", "known_error": "This sort of defect wasn't checked systematically, but donors' levels deeper than 0.1 eV were 0.3 eV from measured ones on average, and anion vacancies' 0.5 eV; those tests had no larger supercell and no relaxation in the hybrid. This method failed a later check on impurities in Ge, which was that check's only host with a gap under 1 eV. It missed 9 of 19 measured levels, and we allowed at most a fifth. With each missed one put at a band edge, it was off by 31% of the gap on average, and a guess of mid-gap by 24%. That leaves out 11 more, which it hadn't settled or hadn't been run for."}, "notes": ["Only the nearest neighbours are listed, so longer bonds may be left out."], "caution": "Some of these results are doubtful; see the notes after them.", "values": {"host_band_gap_eV": 0.77, "stable_charges": [0], "transition_levels": []}, "structure": {"origin_choice": 2, "cell": {"a": 5.673}, "sites": [["Ge", "8a", 0.125, 0.125, 0.125]], "relaxed_in": "r²SCAN", "starting_structure": "a measured one from the Crystallography Open Database"}, "ground_state": {"method": "r²SCAN", "program": "our DFT code", "energy_above_hull_meV_per_atom": 0, "magnetic_order": "none"}, "notes_on_the_results": {"notes": ["Charges from +2 to −2 were calculated, in a supercell of 54 atoms whose images lie 12.0 Å apart. There, at one mean-value k-point, away from Γ, VASP relaxed 13 defect structures with PBEsol, and then, with r²SCAN, the best at each charge that the defect held. A relaxation stops, often at its first step in the second functional, once it is predicted to gain under 4 meV more in the first or 8 meV in the second, and that gain is counted. One that runs out of steps may have up to 50 meV left. The size correction (after Kumagai and Oba) uses a static permittivity of 17.5. Across a direct gap of only 0.37 eV that permittivity may be too large, and so the correction too small.", "VASP then relaxed the perfect cell and one of the defect's structures in HSE06, on the same lattice. The perfect cell's atoms hardly moved. The valence-band top is the perfect cell's highest level, moved by r²SCAN's step from its k-point to the true top, and the gap of 0.8 eV is HSE06's by our DFT code.", "With r²SCAN, VASP also relaxed the states that are stable or nearly so in a larger supercell, of 128 atoms whose images lie 16.0 Å apart, and corrected them likewise. That changed their energies by −0.03 eV at 0. HSE06 wasn't run in that cell, and its energies at those charges are given the same changes.", "The defect is neutral at every Fermi level, with no level found in the gap. No positive state was found to be stable in the gap. No negative state was found to be stable in the gap.", "Counting from the valence-band top, the study from r²SCAN's energies, in the same gap, has no level in the gap.", "At a charge of 0, it has 4 Ge at 2.57 Å, where Ge had 4 Ge at 2.46 Å.", "The defect's own relaxation in HSE06 gained 0.00 eV at 0.", "The remaining notes are on the crystal's structure and ground state.", "In r²SCAN, a gap as narrow as this crystal's is often half the real one, or less."]}, "run_times": {"this_property": ["Our DFT code, r²SCAN single point (2 atoms, 6×6×6 k-mesh): 4 s on 4 vCPUs (Intel Xeon).", "Our DFT code, HSE06 single point with band energies (2 atoms, 7×7×7 k-mesh, bands at 3 k-points): 10 s on 16 vCPUs (AMD EPYC).", "Our DFT code, r²SCAN single point with band energies (2 atoms, 7×7×7 k-mesh, bands at 4 k-points): 5 s on 4 vCPUs (Intel Xeon).", "Our DFT code, r²SCAN DFPT Γ-point phonons, permittivity and Born charges with their ground state (2 atoms, 9×9×9 k-mesh, 9×9×9 k-mesh for the density and further k-points of its own for the field's response): 20 s on 4 vCPUs (Intel Xeon).", "pydefect, finite-size charge corrections, 12 runs: 2 to 3 s each on 4 vCPUs (AMD EPYC), summing to 29 s.", "Its runs, timed or not, include those on the perfect crystal, and the semilocal search for the defect's structures."]}}